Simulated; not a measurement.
{"formula": "Mg6NiCrO8", "space_group": "P4/mmm", "property": "magnetic ordering temperature, exchange couplings and magnons", "method": {"name": "r²SCAN linear response, with a classical Monte Carlo", "program": "The DFT code and UppASD 6.0.2"}, "notes": ["The spins are turned slightly, with all the electrons free to relax, and the energy is mapped on E = −Σ J e·e over pairs of unit vectors, so a positive J favours parallel spins.", "The magnons are from linear spin-wave theory without anisotropy.", "The response leaves out the U with which the crystal was relaxed.", "The Curie–Weiss temperature is much rougher than an ordering temperature, and can have the wrong sign where couplings compete.", "A coupling's neighbours are the number of such pairs that an atom of its first site has, on average.", "The remaining notes are on the crystal's structure and ground state.", "In our tests on oxides, the gap in r²SCAN with a U missed measured ones by 0.5 eV on average, and was about as often too wide as too narrow.", "r²SCAN+U can choose the wrong magnetic order, or give one to a crystal that really has none."], "caution": "The crystal's structure or ground state is in some doubt; see the notes after the results.", "structure": {"cell": {"a": 4.179, "c": 8.654}, "sites": [["Mg", "1a", 0, 0, 0], ["Mg", "1b", 0, 0, 0.5], ["Mg", "4i", 0, 0.5, 0.2429], ["Ni", "1c", 0.5, 0.5, 0], ["Cr", "1d", 0.5, 0.5, 0.5], ["O", "2e", 0, 0.5, 0.5], ["O", "2f", 0, 0.5, 0], ["O", "2g", 0, 0, 0.2507], ["O", "2h", 0.5, 0.5, 0.2396]], "relaxed_in": "r²SCAN+U (U = 2.4 eV on Ni and 1 eV on Cr)", "starting_structure": "a calculated one from the Alexandria database"}, "values": {"neel_temperature_K": 365, "mean_field_temperature_K": 549, "curie_weiss_temperature_K": -247, "model_keeps_the_order": true, "magnon_bandwidth_meV": 210, "fastest_magnon_speed_km_per_s": 23, "slowest_magnon_speed_km_per_s": 16, "mean_spins_with_what_they_induce_μB": {"Ni": 1.74, "Cr": 3.79}, "chief_couplings": [{"pair": "Ni–Ni", "distance_Å": 4.18, "neighbours": 4, "spins": "opposed", "J_meV": -27.3}, {"pair": "Ni–Ni", "distance_Å": 5.91, "neighbours": 4, "spins": "parallel", "J_meV": -0.7}, {"pair": "Ni–Ni", "distance_Å": 8.65, "neighbours": 2, "spins": "parallel", "J_meV": 2.2}, {"pair": "Cr–Cr", "distance_Å": 4.18, "neighbours": 4, "spins": "opposed", "J_meV": -0.24}, {"pair": "Cr–Cr", "distance_Å": 8.36, "neighbours": 4, "spins": "parallel", "J_meV": 1.4}, {"pair": "Ni–Cr", "distance_Å": 4.33, "neighbours": 2, "spins": "opposed", "J_meV": -30.6}, {"pair": "Ni–Cr", "distance_Å": 6.02, "neighbours": 8, "spins": "parallel", "J_meV": 0.16}]}, "ground_state": {"method": "r²SCAN+U", "program": "dft", "energy_above_hull_meV_per_atom": 111, "magnetic_order": "antiferromagnetic"}, "notes_on_the_results": {"notes": ["In this calculation it is an insulator.", "All of one atom's couplings add up to: Ni +176, Cr +67.5 meV. In such a sum each counts as positive where it favours this order. The model fades them out between 7 and 14 Å, and each sum is of the faded ones, though the chief couplings are given whole. In the model, parallel spins lie 117 meV per spin above this order, with the structure held.", "In the model this order is stable against every small turn, so no spiral, canting or other order lies lower.", "The response is on a k-mesh of 108 points, with a smearing of 0.05 eV.", "With the same couplings, quantum spins that all had one S would have mean-field and Curie–Weiss temperatures (S + 1)/S times as large as these classical ones. But the model's moments differ in size, and if the real spins do too, no such factor holds.", "For Cr, Mn, Fe and Ni, r²SCAN's couplings are usually too strong (judging by Alaei et al., arXiv:2504.15764). Classical spins order too low, which partly hides that in the temperature.", "The remaining notes are on the crystal's structure and ground state.", "The lowest calculated mixture of competing phases rests on the fitted energy of Ni, with which that metal's compounds are usually off by 0.1 eV for each of its atoms, and seldom by over 0.3. Alloys and other metal-rich compounds of Ni are left out in r²SCAN+U, and one of them might lower the mixture.", "Against the structure on which the magnetic orders were first compared, the lowest one's relaxation strains the crystal by up to 3.4% and shifts atoms by up to 0.14 Å."]}, "run_times": {"this_property": ["r²SCAN single point (32 atoms, 64 k-points, spin-polarised, light settings): 49 s on 4 vCPUs (AMD EPYC).", "r²SCAN single point with exchange couplings (32 atoms, 108 k-points, spin-polarised): 9.0 min on 16 vCPUs (Intel Xeon).", "UppASD, classical Heisenberg Monte Carlo temperature scan with the model's ground state and spin waves (4 spins and 324 couplings per cell, supercells of some thousands of spins): 1.8 min on 2 vCPUs (AMD EPYC).", "Together these used 2.5 vCPU-hours."]}}